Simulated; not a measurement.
{"formula": "Zr6PtO", "space_group": "P-1", "property": "plasma frequency and Fermi velocity", "method": {"name": "r²SCAN", "program": "The DFT code and BoltzTraP2 26.3.1", "known_error": "In our tests on 28 metals, its plasma frequencies missed the measured ones by 13% in the median and were mostly too high, most of all in the magnets Fe and FeSn, at 1.7 and 2.6 times the measured."}, "notes": ["BoltzTraP2 interpolated the bands from 5734 irreducible k-points. The sums over the Fermi surface are at 300 K, without spin–orbit coupling. The plasma frequency is Drude's, unscreened. All electrons are taken to have one mean free path λ, which isn't calculated. Correlations that make electrons heavier are left out."], "structure": {"cell": {"a": 5.097, "b": 5.7, "c": 5.877, "alpha": 98.42, "beta": 113.19, "gamma": 89.99}, "sites": [["Zr", "2i", 0.0968, 0.6238, 0.2495], ["Zr", "2i", 0.2735, 0.17, 0.5275], ["Zr", "2i", 0.4299, 0.7121, 0.8481], ["Pt", "1a", 0, 0, 0], ["O", "1h", 0.5, 0.5, 0.5]], "relaxed_in": "r²SCAN", "starting_structure": "a calculated one from the Alexandria database"}, "values": {"plasma_frequency_eV": 2.67, "rms_fermi_velocity_1e5_m_per_s": 2.41, "resistivity_times_mean_free_path_1e-16_ohm_m2": 18.0, "lowest_plasma_frequency_eV": 2.18, "highest_plasma_frequency_eV": 3.33, "resistivity_times_mean_free_path_along_best_axis_1e-16_ohm_m2": 12.6, "resistivity_times_mean_free_path_along_worst_axis_1e-16_ohm_m2": 24.2}, "ground_state": {"method": "r²SCAN", "program": "dft", "energy_above_hull_meV_per_atom": 107, "magnetic_order": "none"}, "notes_on_the_results": {"notes": ["The plasma frequency is 3.33 eV at 5° from a, 2.37 at 18° from the normal to the ab plane and 2.18 at 18° from b, with a root mean square of 2.67. On their own k-mesh, these sums have 0.92 states per eV and atom at the Fermi level.", "The resistivity times λ is 12.6 × 10⁻¹⁶ Ω m² at 5° from a, 21.9 at 3° from the normal to the ab plane and 24.2 at 5° from b, with a harmonic mean of 18.0."]}, "run_times": {"this_property": ["r²SCAN single point with band energies, 9 runs (8 atoms, 336 k-points): from 14 s (bands at 320 k-points) to 75 s (bands at 1,912 k-points) on 16 vCPUs, summing to 5.3 min.", "BoltzTraP2, band interpolation and Boltzmann transport, 3 runs (8 atoms, 6 bands): from 3 s (253 irreducible k-points) to 13 s (1,891 irreducible k-points) on 4 vCPUs (Intel Xeon), summing to 20 s.", "BoltzTraP2, band interpolation and Boltzmann transport (8 atoms, 6 bands, 5,734 irreducible k-points): 64 s on 32 vCPUs (Intel Xeon).", "Together these used 2.0 vCPU-hours."]}}